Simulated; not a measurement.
{"series": "Ions by the loss of I from GeMe₄₋ₙIₙ, in the gas", "what_changes": "the number of Me ligands that I replaces, n", "about": "These values are gathered from the members' own records, and the series may have further members that aren't given here. A pair of members is compared in the methods that have both. The methods disagree on it if two put it in opposite orders, each by more than any stated margin, and it's otherwise too close to tell if one is within that margin. Signs are counted likewise. A percentage is null where the mean size is within the margin. Agreement between methods doesn't show that they're right.", "quantities": [{"quantity": "the threshold at 0 K of dissociative attachment, with the electron on what is lost, in eV", "methods_and_checks": ["A threshold is the least energy that an electron has to bring for the parts at rest, with no barrier or resonance calculated, and a negative one means that the step gives out energy. Single points in PySCF, in a triple-zeta basis with diffuse functions (quadruple zeta for CCSD(T)), on ωB97X-D3(BJ) structures, with a shared spin–orbit shift and, unless the value is vertical, zero-point energy. A member may never have been made. Each ion has the lowest form that any start reached. Other isomers weren't searched for, and may lie lower. Thresholds of attachment aren't checked against measurements."], "members": [{"member": "e⁻ + GeMe3I → GeMe3 + I⁻", "ωB97M-V": 0.19, "PBE0-D3(BJ)": 0.23, "r²SCAN-D4": 0.13, "B2GP-PLYP-D3(BJ)": 0.31, "CCSD(T)": 0.22}, {"member": "e⁻ + GeMe2I2 → GeMe2I + I⁻", "ωB97M-V": -0.1, "PBE0-D3(BJ)": -0.05, "r²SCAN-D4": -0.16, "B2GP-PLYP-D3(BJ)": 0.04, "CCSD(T)": -0.05}, {"member": "e⁻ + GeMeI3 → GeMeI2 + I⁻", "ωB97M-V": -0.41, "PBE0-D3(BJ)": -0.36, "r²SCAN-D4": -0.49, "B2GP-PLYP-D3(BJ)": -0.26, "CCSD(T)": -0.36}, {"member": "e⁻ + GeI4 → GeI3 + I⁻", "ωB97M-V": -0.72, "PBE0-D3(BJ)": -0.69, "r²SCAN-D4": -0.84, "B2GP-PLYP-D3(BJ)": -0.58, "CCSD(T)": -0.68}], "agreement": {"margin": 0.05, "all methods": {"on_each_member's_sign": {"agree": 3, "disagree": 0, "too_close_to_tell": 1}, "on_each_pair's_order": {"agree": 6, "disagree": 0}}, "PBE0-D3(BJ) against ωB97M-V": {"on_each_member's_sign": {"agree": 3, "disagree": 0, "too_close_to_tell": 1}, "on_each_pair's_order": {"agree": 6, "disagree": 0}, "mean_difference": 0.0425, "mean_absolute_difference_as_percent_of_the_mean_size": 12.0, "mean_absolute_difference_in_changes_between_members_as_percent_of_their_mean_size": 2.3}, "r²SCAN-D4 against ωB97M-V": {"on_each_member's_sign": {"agree": 4, "disagree": 0}, "on_each_pair's_order": {"agree": 6, "disagree": 0}, "mean_difference": -0.08, "mean_absolute_difference_as_percent_of_the_mean_size": 22.5, "mean_absolute_difference_in_changes_between_members_as_percent_of_their_mean_size": 6.6}, "B2GP-PLYP-D3(BJ) against ωB97M-V": {"on_each_member's_sign": {"agree": 3, "disagree": 0, "too_close_to_tell": 1}, "on_each_pair's_order": {"agree": 6, "disagree": 0}, "mean_difference": 0.138, "mean_absolute_difference_as_percent_of_the_mean_size": 38.7, "mean_absolute_difference_in_changes_between_members_as_percent_of_their_mean_size": 3.0}, "CCSD(T) against ωB97M-V": {"on_each_member's_sign": {"agree": 3, "disagree": 0, "too_close_to_tell": 1}, "on_each_pair's_order": {"agree": 6, "disagree": 0}, "mean_difference": 0.0425, "mean_absolute_difference_as_percent_of_the_mean_size": 12.0, "mean_absolute_difference_in_changes_between_members_as_percent_of_their_mean_size": 2.3}}}, {"quantity": "the threshold at 0 K of dissociative ionisation, in eV", "methods_and_checks": ["A threshold is the least energy that an electron has to bring for the parts at rest, with no barrier or resonance calculated, and a negative one means that the step gives out energy. Single points in PySCF, in a triple-zeta basis with diffuse functions (quadruple zeta for CCSD(T)), on ωB97X-D3(BJ) structures, with a shared spin–orbit shift and, unless the value is vertical, zero-point energy. A member may never have been made. Each ion has the lowest form that any start reached. Other isomers weren't searched for, and may lie lower. The check that follows covers only the members that are marked as within it. On 16 measured thresholds of dissociative ionisation (of halomethanes, three hydrides and three carbonyls), ωB97M-V is off by a mean of 0.25 eV (2.1%), which passes the limit of 3% that was set beforehand, as do its trends."], "members": [{"member": "e⁻ + GeMe3I → GeMe3⁺ + I + 2 e⁻", "ωB97M-V": 9.35, "PBE0-D3(BJ)": 9.47, "r²SCAN-D4": 9.5, "B2GP-PLYP-D3(BJ)": 9.48, "CCSD(T)": 9.49}, {"member": "e⁻ + GeMe2I2 → GeMe2I⁺ + I + 2 e⁻", "ωB97M-V": 9.59, "PBE0-D3(BJ)": 9.69, "r²SCAN-D4": 9.68, "B2GP-PLYP-D3(BJ)": 9.67, "CCSD(T)": 9.66}, {"member": "e⁻ + GeMeI3 → GeMeI2⁺ + I + 2 e⁻", "ωB97M-V": 9.75, "PBE0-D3(BJ)": 9.82, "r²SCAN-D4": 9.78, "B2GP-PLYP-D3(BJ)": 9.78, "CCSD(T)": 9.76}, {"member": "e⁻ + GeI4 → GeI3⁺ + I + 2 e⁻", "ωB97M-V": 9.85, "PBE0-D3(BJ)": 9.91, "r²SCAN-D4": 9.83, "B2GP-PLYP-D3(BJ)": 9.85, "CCSD(T)": 9.8}], "agreement": {"margin": 0.05, "all methods": {"on_each_member's_sign": {"agree": 4, "disagree": 0}, "on_each_pair's_order": {"agree": 5, "disagree": 0, "too_close_to_tell": 1}}, "PBE0-D3(BJ) against ωB97M-V": {"on_each_member's_sign": {"agree": 4, "disagree": 0}, "on_each_pair's_order": {"agree": 6, "disagree": 0}, "mean_difference": 0.0875, "mean_absolute_difference_as_percent_of_the_mean_size": 0.9, "mean_absolute_difference_in_changes_between_members_as_percent_of_their_mean_size": 12.7}, "r²SCAN-D4 against ωB97M-V": {"on_each_member's_sign": {"agree": 4, "disagree": 0}, "on_each_pair's_order": {"agree": 5, "disagree": 0, "too_close_to_tell": 1}, "mean_difference": 0.0625, "mean_absolute_difference_as_percent_of_the_mean_size": 0.8, "mean_absolute_difference_in_changes_between_members_as_percent_of_their_mean_size": 34.3}, "B2GP-PLYP-D3(BJ) against ωB97M-V": {"on_each_member's_sign": {"agree": 4, "disagree": 0}, "on_each_pair's_order": {"agree": 6, "disagree": 0}, "mean_difference": 0.06, "mean_absolute_difference_as_percent_of_the_mean_size": 0.6, "mean_absolute_difference_in_changes_between_members_as_percent_of_their_mean_size": 26.5}, "CCSD(T) against ωB97M-V": {"on_each_member's_sign": {"agree": 4, "disagree": 0}, "on_each_pair's_order": {"agree": 5, "disagree": 0, "too_close_to_tell": 1}, "mean_difference": 0.0425, "mean_absolute_difference_as_percent_of_the_mean_size": 0.7, "mean_absolute_difference_in_changes_between_members_as_percent_of_their_mean_size": 38.0}}}, {"quantity": "the threshold at 0 K of dissociative attachment, with the electron on what remains, in eV", "methods_and_checks": ["A threshold is the least energy that an electron has to bring for the parts at rest, with no barrier or resonance calculated, and a negative one means that the step gives out energy. Single points in PySCF, in a triple-zeta basis with diffuse functions (quadruple zeta for CCSD(T)), on ωB97X-D3(BJ) structures, with a shared spin–orbit shift and, unless the value is vertical, zero-point energy. A member may never have been made. Each ion has the lowest form that any start reached. Other isomers weren't searched for, and may lie lower. Thresholds of attachment aren't checked against measurements."], "members": [{"member": "e⁻ + GeMe3I → GeMe3⁻ + I", "ωB97M-V": 1.9, "PBE0-D3(BJ)": 2.1, "r²SCAN-D4": 2.01, "B2GP-PLYP-D3(BJ)": 2.06, "CCSD(T)": 1.9}, {"member": "e⁻ + GeMe2I2 → GeMe2I⁻ + I", "ωB97M-V": 0.56, "PBE0-D3(BJ)": 0.81, "r²SCAN-D4": 0.73, "B2GP-PLYP-D3(BJ)": 0.78, "CCSD(T)": 0.61}, {"member": "e⁻ + GeMeI3 → GeMeI2⁻ + I", "ωB97M-V": -0.61, "PBE0-D3(BJ)": -0.36, "r²SCAN-D4": -0.43, "B2GP-PLYP-D3(BJ)": -0.36, "CCSD(T)": -0.52}, {"member": "e⁻ + GeI4 → GeI3⁻ + I", "ωB97M-V": -1.61, "PBE0-D3(BJ)": -1.39, "r²SCAN-D4": -1.47, "B2GP-PLYP-D3(BJ)": -1.36, "CCSD(T)": -1.51}], "agreement": {"margin": 0.05, "all methods": {"on_each_member's_sign": {"agree": 4, "disagree": 0}, "on_each_pair's_order": {"agree": 6, "disagree": 0}}, "PBE0-D3(BJ) against ωB97M-V": {"on_each_member's_sign": {"agree": 4, "disagree": 0}, "on_each_pair's_order": {"agree": 6, "disagree": 0}, "mean_difference": 0.23, "mean_absolute_difference_as_percent_of_the_mean_size": 19.7, "mean_absolute_difference_in_changes_between_members_as_percent_of_their_mean_size": 1.5}, "r²SCAN-D4 against ωB97M-V": {"on_each_member's_sign": {"agree": 4, "disagree": 0}, "on_each_pair's_order": {"agree": 6, "disagree": 0}, "mean_difference": 0.15, "mean_absolute_difference_as_percent_of_the_mean_size": 12.8, "mean_absolute_difference_in_changes_between_members_as_percent_of_their_mean_size": 2.1}, "B2GP-PLYP-D3(BJ) against ωB97M-V": {"on_each_member's_sign": {"agree": 4, "disagree": 0}, "on_each_pair's_order": {"agree": 6, "disagree": 0}, "mean_difference": 0.22, "mean_absolute_difference_as_percent_of_the_mean_size": 18.8, "mean_absolute_difference_in_changes_between_members_as_percent_of_their_mean_size": 2.6}, "CCSD(T) against ωB97M-V": {"on_each_member's_sign": {"agree": 4, "disagree": 0}, "on_each_pair's_order": {"agree": 6, "disagree": 0}, "mean_difference": 0.06, "mean_absolute_difference_as_percent_of_the_mean_size": 5.1, "mean_absolute_difference_in_changes_between_members_as_percent_of_their_mean_size": 2.9}}}]}